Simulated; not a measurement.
{"formula": "Nb5Fe4Si4", "space_group": "I4/m", "property": "relaxed structure and formation energy", "method": {"name": "r²SCAN", "program": "dft", "known_error": "On magnetic metals in our tests, it missed measured formation enthalpies by 0.08 eV per atom and volumes by 2% on average. Its competing phases and elements may have used any of our builds. Put on one zero, their energies agreed within 0.13 meV per atom in nine of ten, but about one magnetic run in fifty ended in another state."}, "notes": ["A learned potential took the relaxation's first steps, and DFT finished it. No distortion of lower symmetry was looked for, except any that an order of spins or orbitals brings, so the crystal may be unstable against one.", "The hull is built from a list of measured and predicted phases of these elements, in the same method. Most of those were relaxed by a learned potential and then loosely by DFT, which in a few left the potential's cell as it was.", "In our tests the cohesive energies of 22 transition metals missed by 0.4 eV per atom on average, and a compound carries its elements' errors in proportion.", "The states at the Fermi level are averaged over about 0.1 eV.", "A label such as Nb1 counts that element's sites, in the structure's order.", "The formation energy is relative to bcc Nb, ferromagnetic bcc Fe and diamond Si.", "Our list of phases has no other structure of this formula, so none was compared.", "r²SCAN puts the magnetic metals Cr, Fe and Co too low in energy beside many of their compounds, so one that has been made can seem unstable, most of all where that element is among its competing phases. In our tests, the formation energies of CoSb, Co₂P, Zr₂Co, HfCo₂, FeGe, FeSi and Cr₃Si lay about 0.1 to 0.2 eV per atom above measured ones, but those of Pt's alloys with Cr or Fe (CrPt₃, FePt, FePt₃ and Fe₃Pt) lay about as far below.", "r²SCAN can give a metal moments that are too large, or that the real one lacks, and can choose the wrong order."], "caution": "Some of these results are doubtful; see the notes after them.", "values": {"formation_energy_eV_per_atom": -0.537, "energy_above_hull_meV_per_atom": 16, "cohesive_energy_eV_per_atom": 5.88, "band_gap_eV": 0.0, "states_at_fermi_level_per_eV_per_atom": 0.44, "unenhanced_sommerfeld_coefficient_mJ_per_K2_per_mol_of_atoms": 1.04, "density_g_per_cm3": 7.1, "volume_Å3_per_atom": 14.4, "magnetic_order": "antiferromagnetic", "kind_of_order_is_decided_in_this_method": false, "net_moment_μB_per_formula_unit": 0.0, "dimensions_of_bonding": 3, "is_polar": false, "nearest_neighbours_Å": {"Fe–Si": 2.35, "Nb–Si": 2.59}, "neighbours": {"Nb1": "4 Si at 2.67 Å and 10 Nb (8 at 3.01 and 2 at 3.45 Å)", "Nb2": "5 Si (2 at 2.59, 2 at 2.66 and 1 at 2.80 Å), 4 Fe (2 at 2.86, 1 at 3.04 and 1 at 3.09 Å) and 8 Nb at 3.01 to 3.49 Å", "Fe": "3 Si (2 at 2.35 and 1 at 2.41 Å), 5 Fe (4 at 2.57 and 1 at 2.69 Å) and 4 Nb (2 at 2.86, 1 at 3.04 and 1 at 3.09 Å)", "Si": "3 Fe (2 at 2.35 and 1 at 2.41 Å) and 6 Nb at 2.59 to 2.80 Å"}, "shortest_distances_of_other_pairs_Å": {"Si–Si": 3.45}, "lowest_mixture_of_other_formulas": [{"formula": "NbFeSi", "space_group": "Pnma", "share_of_atoms": 0.577, "formation_energy_eV_per_atom": -0.565, "structure_is_from": "the Materials Project"}, {"formula": "Nb5Si3", "space_group": "I4/mcm", "share_of_atoms": 0.308, "formation_energy_eV_per_atom": -0.738, "structure_is_from": "the Materials Project"}, {"formula": "Fe", "share_of_atoms": 0.115}], "energy_above_that_mixture_meV_per_atom": 16}, "structure": {"cell": {"a": 10.414, "c": 3.452}, "sites": [["Nb", "2a", 0, 0, 0], ["Nb", "8h", 0.3002, 0.3721, 0], ["Fe", "8h", 0.099, 0.5831, 0], ["Si", "8h", 0.0603, 0.2496, 0]], "relaxed_in": "r²SCAN", "before_relaxation": {"source": "a guess, made by putting other elements into another crystal's structure, and relaxing or resizing it with learned potentials", "space_group": "I4/m", "cell": {"a": 10.4, "c": 3.463}, "sites": [["Nb", "2a", 0, 0, 0], ["Nb", "8h", 0.2975, 0.3714, 0], ["Fe", "8h", 0.0983, 0.5794, 0], ["Si", "8h", 0.0603, 0.2499, 0]]}}, "notes_on_the_results": {"notes": ["The relaxed crystal is itself among the listed phases, one built by analogy with a form of Nb₅Cu₄Si₄.", "The magnetic order is undecided, since the lowest states are too close to rank with confidence."]}, "run_times": {"relaxation_and_ground_state": ["The learned potential PET-OMat, first guess at the structure, which DFT may not use (13 atoms): 21 s on 4 vCPUs (AMD EPYC).", "r²SCAN single point, 2 runs (13 atoms): 15 s (324 k-points, light settings) and 16 s (81 k-points, spin-polarised) on 4 vCPUs (AMD EPYC).", "r²SCAN single point, 16 runs (spin-polarised): from 9 s (13 atoms, 320 k-points, light settings) to 80 s (52 atoms, 80 k-points, light settings) on 16 vCPUs (AMD EPYC), summing to 8.6 min.", "r²SCAN relaxation, 6 runs: from 11 s (13 atoms, 192 k-points, 6 steps) to 69 s (26 atoms, 108 k-points, spin-polarised, 7 steps) on 16 vCPUs (AMD EPYC), summing to 3.5 min.", "r²SCAN single point with band energies (26 atoms, 324 k-points, bands at 104 k-points, spin-polarised): 56 s on 16 vCPUs (AMD EPYC).", "Together these used 3.5 vCPU-hours."]}}